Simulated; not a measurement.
{"formula": "LiRhF5", "space_group": "C2/c", "property": "magnetic ground state among collinear orders", "method": {"name": "r²SCAN", "program": "dft", "known_error": "On insulators without a U in our tests, it told rightly whether a magnet has a net moment or is an antiferromagnet in 124 of 135, missed measured ordered moments by 0.4 μB on average, and gave an order to 9 of 22 that really have none. Its competing phases and elements may have used any of our builds. Put on one zero, their energies agreed within 0.13 meV per atom in nine of ten, but about one magnetic run in fifty ended in another state."}, "notes": ["The moments are spins alone, and a site's is that within a sphere whose radius is about 0.4 of its atom's shortest bond. That holds only a third to three quarters of a 4d or 5d ion's spin.", "A label such as F2 counts that element's sites, in the structure's order."], "caution": "Some of these results are doubtful; see the notes after them.", "values": {"magnetic_order": "antiferromagnetic", "kind_of_order_is_decided_in_this_method": true, "net_moment_μB_per_formula_unit": 0.0, "site_moments_μB": {"Rh": [0.56, -0.56], "F2": [0.07, -0.07], "F3": [0.08, -0.08]}, "list_of_orders": [{"order": "the ground state's order (spins opposed in all of the Rh–Rh pairs at 3.70 Å, half at 5.23 Å and none at 6.38 Å)", "energy_meV_per_magnetic_atom": -2.4}, {"order": "spins opposed in all of the Rh–Rh pairs at 3.70 Å, half at 5.23 Å and all at 6.38 Å", "energy_meV_per_magnetic_atom": -2.0}, {"order": "spins opposed in half of the Rh–Rh pairs at 3.70 Å, 3/4 at 5.23 Å and none at 6.38 Å", "energy_meV_per_magnetic_atom": -2.0}, {"order": "spins opposed in none of the Rh–Rh pairs at 3.70 Å, all at 5.23 Å and none at 6.38 Å", "energy_meV_per_magnetic_atom": -1.5}, {"order": "parallel spins", "energy_meV_per_magnetic_atom": 0}]}, "structure": {"cell": {"a": 8.286, "b": 6.382, "c": 7.401, "beta": 116.57}, "sites": [["Li", "4e", 0, 0.4813, 0.25], ["Rh", "4a", 0, 0, 0], ["F", "4e", 0, 0.8913, 0.25], ["F", "8f", 0.0362, 0.2851, 0.4589], ["F", "8f", 0.2493, 0.4544, 0.8597]], "relaxed_in": "r²SCAN", "starting_structure": "a calculated one from the Alexandria database"}, "ground_state": {"method": "r²SCAN", "program": "dft", "energy_above_hull_meV_per_atom": 18}, "notes_on_the_results": {"notes": ["By their coarse meshes of k-points, the list's energies can be several meV off.", "The crystal's relaxation moved far from the starting structure.", "Spins are opposed in all of the Rh–Rh pairs at 3.70 Å and in half at 5.23 Å. The spins form alternating (1 0 −1) layers, 3.3 Å apart.", "This is the lowest state found from 14 collinear starts. The list's distances and energies, per Rh, are from rougher runs with fewer k-points, on the structure relaxed from parallel spins. With the full k-points, and relaxed only where that promised a gain, this state lies 2.4 meV per Rh below parallel spins. Relaxing this order promised next to no gain, so its structure is the one to which the parallel start relaxed. The list leaves out further states, from −0.9 up.", "Without a U, the gap in r²SCAN of a compound with moments on an open d shell can be several times too narrow.", "The ground state leaves out spin–orbit coupling, which is strong on Rh, and can change or remove the moments, and with them the order and any gap."]}}